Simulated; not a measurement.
{"formula": "C24H40N2Si2", "space_group": "P-1", "property": "band gap", "method": {"name": "HSE06, without phonons or spin–orbit coupling, but for the values that name the coupling", "program": "dft", "known_error": "In our tests on crystals of molecules or rare-gas atoms, HSE06's gap was 2 to 4.6 eV narrower than our G₀W₀'s and 3.8 narrower than one measured band gap, though 0.3 above one edge of absorption."}, "notes": ["Coordinates of k are in the reciprocal axes of the conventional cell."], "values": {"band_gap_eV": 4.25, "gap_type": "indirect", "valence_top_at": "zone-boundary point k = (0, 0.5, −0.5)", "conduction_bottom_at": "Γ", "least_direct_gap_eV": 4.38, "least_direct_gap_at": "zone-boundary point k = (0, 0.5, −0.5)", "band_gap_with_spin_orbit_eV": 4.25}, "structure": {"cell": {"a": 6.939, "b": 7.547, "c": 12.827, "alpha": 96.33, "beta": 88.56, "gamma": 114.3}, "sites": [["N", "2i", 0.225, 0.442, 0.4758], ["H", "2i", 0.0275, 0.1586, 0.8751], ["H", "2i", 0.0514, 0.476, 0.8417], ["H", "2i", 0.0603, 0.4792, 0.2694], ["H", "2i", 0.0902, 0.6812, 0.5641], ["H", "2i", 0.0513, 0.3449, 0.1468], ["H", "2i", 0.0978, 1.0054, 0.6358], ["H", "2i", 0.0841, 0.7743, 0.3571], ["H", "2i", 0.1204, 0.0904, 0.1689], ["H", "2i", 0.1874, 0.9855, 0.0517], ["H", "2i", 0.1969, 0.6538, 0.0006], ["H", "2i", 0.3528, 0.8616, 0.3948], ["H", "2i", 0.2937, 0.9422, 0.7545], ["H", "2i", 0.3042, 0.4804, 0.0093], ["H", "2i", 0.3542, 0.9181, 0.8833], ["H", "2i", 0.3748, 0.3026, 0.8101], ["H", "2i", 0.3944, 0.7698, 0.7768], ["H", "2i", 0.456, 0.6072, 0.2955], ["H", "2i", 0.4348, 0.772, 0.5581], ["H", "2i", 0.4478, 0.4484, 0.1822], ["H", "2i", 0.4733, 0.7316, 0.0163], ["Si", "2i", 0.3171, 0.8953, 0.2084], ["C", "2i", 0.049, 0.1127, 0.3943], ["C", "2i", 0.0523, 0.2921, 0.4347], ["C", "2i", 0.0767, 0.4902, 0.1852], ["C", "2i", 0.1322, 0.9582, 0.1314], ["C", "2i", 0.2347, 0.083, 0.3958], ["C", "2i", 0.2395, 0.8945, 0.3516], ["C", "2i", 0.2952, 0.6412, 0.1591], ["C", "2i", 0.319, 0.6273, 0.0398], ["C", "2i", 0.4047, 0.4158, 0.4773], ["C", "2i", 0.4154, 0.2401, 0.4383], ["C", "2i", 0.4064, 0.9172, 0.8022], ["C", "2i", 0.4661, 0.5974, 0.2099]], "relaxed_in": "r²SCAN+rVV10", "starting_structure": "a measured one from the Crystallography Open Database"}, "ground_state": {"method": "r²SCAN+rVV10", "program": "dft", "energy_above_hull_meV_per_atom": 132, "band_gap_eV": 3.56, "magnetic_order": "none"}, "notes_on_the_results": {"notes": ["Spin–orbit coupling doesn't change the gap in r²SCAN on this structure, and so is taken not to change HSE06's.", "The remaining notes are on the crystal's structure and ground state.", "Its volume ends 5% smaller than in the measured structure from which it began. The calculation leaves out thermal and zero-point expansion."]}, "run_times": {"this_property": ["HSE06 single point with band energies (68 atoms, 12 k-points, bands at 7 k-points): 22 s on 32 vCPUs (Intel Xeon).", "r²SCAN single point, 2 runs (68 atoms): 8 s (18 k-points) and 17 s (80 k-points) on 16 vCPUs (AMD EPYC).", "r²SCAN single point with band energies, 2 runs (68 atoms, 18 k-points): 16 s (bands at 53 k-points) and 17 s (bands at 73 k-points) on 16 vCPUs (AMD EPYC).", "r²SCAN+SOC single point with band energies (68 atoms, 18 k-points, with a search for the band edges over many further k-points): 31 s on 16 vCPUs (AMD EPYC).", "Together these used 35 vCPU-minutes.", "Of these, the runs added for a study of the band edges with spin–orbit coupling (methods run: r²SCAN, r²SCAN+SOC) used 24 vCPU-minutes.", "A calculation may also rest on runs that weren't added for it."]}}